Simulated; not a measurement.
{"title": "Selective deposition: binding and first reactions of SiMe₃(OMe) [methoxytrimethylsilane] on amorphous Al₂O₃ with 7.2 OH per nm²", "notation": "A star marks what is bound to the surface. Me is methyl and OMe is methoxo.", "series": [{"series": "Selective deposition: SiMe₃(OMe) [methoxytrimethylsilane] on each surface", "what_changes": "the surface"}, {"series": "Selective deposition: each inhibitor on amorphous Al₂O₃ with 7.2 OH per nm²", "what_changes": "the inhibitor"}], "method": {"slab": "The slab was cut from a glass that the learned potential PET-MAD-S 1.6 quenched from the melt, and that r²SCAN+rVV10 relaxed to zero stress. Its lower part is held, and carries three split water molecules. That potential placed the water, and annealed the slab, and r²SCAN+rVV10 then chose among several forms. For this record DFT relaxed all but the 52 held atoms of the slab's 111 (Al₃₆H₁₄O₆₁), in a periodic cell of 10.36 by 10.70 Å at 90° (1.11 nm²) that is 32.5 Å high.", "dft": "Plane-wave PAW DFT, with a cutoff of 540 eV (around which the plane waves fade out), the Γ point alone, Gaussian smearing of 0.01 eV and a dipole correction. Each gas is one molecule in a box, at the same cutoff. Structures were converged on r²SCAN+rVV10's own forces, to 0.03 eV/Å unless a doubt says otherwise, by our optimiser, in which a learned potential only chooses the next point. Each energy is then a single point with a search for lower electronic states, magnetic ones included. The values in HSE06-D3(BJ), optB88-vdW, rev-vdW-DF2 and ωB97M-V are such single points on r²SCAN+rVV10's structures, and not those methods' own minima or saddles.", "search_for_poses": "Poses of the whole molecule were proposed by the learned potential PET-MAD-S 1.6.0 and another learned potential, from 240 starts and by brief heating. DFT relaxed 6 of the lowest. The bound state is the lowest that stayed whole, of those and of the reactions' own starts, and a lower one may exist.", "search_for_reactions": "The sorts of reaction were chosen by rule, from the molecule's groups and the face's sites. Each was searched with the potential PET-MAD (PET-MAD-S 1.6, learned from r²SCAN without spin), with D3(BJ) added, from many docked starts at a few sites of each kind and from the lowest poses, by climbing from half-made bonds and by driving them. A second search with a learned potential proposed further paths. DFT followed the likeliest paths of the likeliest sorts, going by their tops and by how firmly their products are held. A product is its own path's, and a lower one may lie at another site. A saddle has a negative curvature in DFT, and was followed down on both sides. No barrier was searched for between the gas, the bound state and a path's own start. A lower path, or another reaction altogether, may exist.", "warnings": "The optimiser's points go through the program's interface for dynamics, which can warn of a trajectory's energy whenever the search jumps to an unrelated structure. A real change of electronic state at a given structure shows against its single point, and is then listed as a doubt.", "states": "All of these are r²SCAN+rVV10's, unless a key names another method. An atom's number is its place in the cell, and a bonded neighbour is any atom within about 1.3 times the sum of the covalent radii, which at a saddle can be a mere contact. Energies count from the surface before the step, with any arriving gas far away. An imaginary wavenumber is from DFT's curvature along a direction that the optimiser's model gave, so its size is a lower limit. A slab's gap and edges are those of the whole thin slab at its k-points, surface states and underside included, so they aren't the material's own. Where a molecule has no bound empty level, its LUMO is a state of its box. The dipole is the whole cell's, and is positive where its positive end is on top. Lists of vibrations hold the other atoms still, and so can give a smaller imaginary one. Positions are those of the molecule and the atoms that hold it, with the vacuum along +z."}, "known_errors": ["This method's transition states missed our check against measurements: r²SCAN+rVV10 put 18 of 19, mostly of small molecules on silicon and metals, lower against the gas than experiments do, and was off by 0.38 eV on average (76% of their mean size, or 3.7 decades in a rate at 250 °C), and rev-vdW-DF2 by 0.30 eV (59%). A second check judged r²SCAN+rVV10's mean errors by pass marks that we fixed beforehand. Its measurements are mostly of small molecules, and its desorptions mostly of weakly bound ones, near 200 K. The 55 free-energy barriers to desorption from metals were 22% off, mostly too high, which passes, but is no better than guessing one value for all (rev-vdW-DF2 was 30% off, mostly too low, and misses). Without Au and Ag r²SCAN+rVV10's error is 32%, which would miss. The 31 on bare oxides and graphite were 18% off, which passes (rev-vdW-DF2 was 29% off, and misses). The 20 prefactors of desorption were 1.5 decades off, mostly too high, which only just passes, but is no better than guessing one value for all. The 16 free-energy barriers to a first reaction on metals were 26% off, mostly too low, which misses (rev-vdW-DF2 was 26% off, mostly too low, and misses). The 14 free-energy barriers to a layer's decomposition on metals were 51% off, mostly too high, which misses, and is no better than guessing one value for all (rev-vdW-DF2 was 50% off, and misses). The worst was four times too high, in a perfect layer that left its fragments no free site, and 3 more layers gave no value. The 10 chances that a precursor reacts at a collision were 4.2 decades off, too high in 8, which misses, and is no better than guessing one value for all (rev-vdW-DF2 was 4.0 decades off, too high in 8, and misses). About half of those references are our estimates from the dose that saturates a face, whereas the calculation is for its best site. The 12 chances that H₂ or CH₄ reacts at a collision with a metal were 1.6 decades off, too high in 12, which passes (rev-vdW-DF2 was 1.0 decades off, too high in 10, and passes). The 43 full layers' densities were 27% off, which misses. On metals the outcome was right for 42 of 43 molecules that react on heating, and 18 of 27 that leave whole, which misses. Another 5 of its slowest cases hadn't ended. No rate was checked for a precursor of Mo, Ru or Hf, on a native oxide, or for any precursor on a layer.", "In r²SCAN+rVV10, 39 bound states moved by 0.02 eV on average (1% of the binding), and by 0.2 eV at most. The tops of 34 fastest reactions moved by 0.11 eV (11% of the barrier): four were lower by 0.1 to 0.5 eV, and three were higher, the worst by 0.8 and 1.2 eV. Once a slower reaction's top fell by 0.5 eV, which made it the fastest. Both searches share their potentials and their rules for sites, so they can miss the same path.", "Outside the rates, energies are electronic ones, extrapolated to no smearing, with no zero-point, thermal or entropy terms and no spin–orbit coupling. They hold for this slab and coverage, and the slab's size wasn't varied for this case.", "The face is one ideal slab, without steps, defects or impurities other than any that its description names, and it carries one such molecule in each cell.", "These are calculated steps on ideal slabs, and no forecast of whether or where a film grows, even where the methods agree. A rule that we built on such steps called 22 of 50 published cases of selective deposition rightly (44%), where always saying “no selectivity” gets 25.", "The Al₂O₃ slab isn't in its lowest form. The values here count from the slab as it was prepared, unless they say otherwise."], "doubts": ["This is one patch of 1.1 nm² of one glass, whose sites differ from each other and from other patches'."], "binding": {"value": {"quantity": "adsorption energy, which is negative where it binds. With its sign turned it's the barrier to desorption, if none lies in the way of adsorption", "eV": {"r²SCAN+rVV10": -1.19, "HSE06-D3(BJ)": -1.17, "optB88-vdW": -1.27, "rev-vdW-DF2": -1.05, "ωB97M-V": -1.28}, "agreement": "The slab's 5 methods with dispersion agree on the sign, and span 0.23 eV, or 19% of r²SCAN+rVV10's value."}, "relaxed_poses_above_the_lowest_in_r²SCAN+rVV10_eV": "0.00, 0.08, 0.09, 0.20, 0.24, 0.24. These are the relaxations' own energies, before any search for a lower magnetic state.", "held_by": "1 bond between its O and the face's Al", "shortest_distances_Å": {"its O to the face's Al": 1.98}, "its_most_stretched_bond": "Si–O, by 4%", "states": {"the surface alone": {"bonded_neighbours_Å": {"Al89": "O90 1.82, O81 1.85, O71 1.85, O56 1.88, O78 1.93"}, "bader_charges_e": {"Al89": 2.59}, "gap_eV": {"r²SCAN+rVV10": 4.59, "HSE06-D3(BJ)": 5.68}, "band_edges_from_the_vacuum_eV": {"r²SCAN+rVV10": {"highest_filled": -6.72, "lowest_empty": -2.14}, "HSE06-D3(BJ)": {"highest_filled": -7.6, "lowest_empty": -1.92}}, "dipole_e_Å": -0.24}, "the free molecule": {"bonded_neighbours_Å": {"Si112": "O126 1.65, C113 1.86, C117 1.87, C121 1.87", "O126": "C125 1.41, Si112 1.65"}, "bader_charges_e": {"Si112": 3.05, "O126": -1.42}, "homo_lumo_gap_eV": {"r²SCAN+rVV10": 6.26, "HSE06-D3(BJ)": 6.7}}, "the bound molecule": {"bonded_neighbours_Å": {"Al89": "O90 1.83, O71 1.86, O81 1.88, O78 1.96, O126 1.98, O56 2.15", "Si112": "O126 1.73, C113 1.85, C121 1.86, C117 1.87", "O126": "C125 1.45, Si112 1.73, Al89 1.98"}, "bader_charges_e": {"Al89": 2.61, "Si112": 3.02, "O126": -1.45, "sum over the atoms from the gas": 0.0}, "gap_eV": {"r²SCAN+rVV10": 4.63, "HSE06-D3(BJ)": 5.68}, "dipole_e_Å": 0.25}}, "vibrations": {"method": "r²SCAN+rVV10, harmonic, with imaginary wavenumbers written as negative", "moving_atoms": "C4H12OSi", "zero_point_energy_less_the_reactants_eV": 0.08, "wavenumbers_per_cm": [3146, 3136, 3121, 3108, 3100, 3100, 3092, 3091, 3031, 3016, 3015, 3010, 1518, 1488, 1471, 1462, 1454, 1449, 1445, 1437, 1431, 1281, 1273, 1271, 1215, 1166, 992, 868, 864, 864, 782, 766, 722, 703, 693, 684, 615, 381, 320, 296, 270, 260, 226, 222, 204, 192, 170, 148, 124, 116, 85, 70, 48, 29]}, "positions_Å": "O56 8.59 5.94 13.53; O71 8.92 6.83 15.92; O78 6.46 7.15 14.87; O81 6.03 4.69 14.90; Al89 7.59 5.63 15.41; O90 8.65 4.14 15.42; Si112 8.01 5.43 18.71; C113 9.82 5.55 18.33; H114 10.15 6.58 18.27; H115 10.08 5.05 17.41; H116 10.35 5.06 19.16; C117 7.54 6.84 19.84; H118 6.56 6.74 20.31; H119 8.29 6.92 20.64; H120 7.55 7.78 19.28; C121 7.60 3.76 19.42; H122 7.96 3.69 20.45; H123 8.11 2.99 18.84; H124 6.53 3.56 19.43; C125 5.61 5.75 17.58; O126 7.03 5.60 17.30; H127 5.07 4.96 17.06; H128 5.28 6.73 17.24; H129 5.43 5.66 18.65"}, "reactions": [{"sort": "exchange of its OMe with the face's O–H", "equation": "O–H* + SiMe₃(OMe) → O–SiMe₃* + MeOH", "reacting_bonds": {"where_the_path's_search_began": "at an OH bonded to two Al, with that group's own hydrogen", "bonds_to_form": ["H102–O126", "Si112–O71"], "bonds_to_break": ["O71–H102", "Si112–O126"]}, "outcome": "Two saddles were found on the path. The product has a lower form, which a learned potential found and DFT relaxed, and the way to it wasn't calculated.", "doubts": ["Some of these results are doubtful; see the notes after them."], "values": [{"quantity": "barrier, from the bound molecule to the highest saddle", "eV": {"r²SCAN+rVV10": 1.34, "HSE06-D3(BJ)": 1.3, "optB88-vdW": 1.34, "rev-vdW-DF2": 1.37, "ωB97M-V": 1.37}, "agreement": "The slab's 5 methods with dispersion span 0.07 eV, or 5% of r²SCAN+rVV10's value."}, {"quantity": "energy of the highest saddle, from the reactants apart", "eV": {"r²SCAN+rVV10": 0.15, "HSE06-D3(BJ)": 0.13, "optB88-vdW": 0.08, "rev-vdW-DF2": 0.33, "ωB97M-V": 0.09}, "agreement": "The slab's 5 methods with dispersion agree on the sign, and span 0.25 eV, or 167% of r²SCAN+rVV10's value."}, {"quantity": "reaction energy with all the products on the surface, from the reactants apart", "eV": {"r²SCAN+rVV10": -0.66, "HSE06-D3(BJ)": -0.65, "optB88-vdW": -0.7, "rev-vdW-DF2": -0.44, "ωB97M-V": -0.79}, "agreement": "The slab's 5 methods with dispersion agree on the sign, and span 0.35 eV, or 53% of r²SCAN+rVV10's value."}, {"quantity": "reaction energy with the by-product in the gas, from the reactants apart", "eV": {"r²SCAN+rVV10": 0.13, "HSE06-D3(BJ)": 0.0, "optB88-vdW": 0.12, "rev-vdW-DF2": 0.26, "ωB97M-V": 0.06}, "agreement": "The slab's 5 methods with dispersion span 0.26 eV, or 200% of r²SCAN+rVV10's value."}, {"quantity": "the same, with the product in its settled form", "eV": {"r²SCAN+rVV10": 0.03, "HSE06-D3(BJ)": -0.11, "optB88-vdW": 0.02, "rev-vdW-DF2": 0.17, "ωB97M-V": -0.07}, "agreement": "The slab's 5 methods with dispersion disagree on the sign, and span 0.28 eV."}, {"quantity": "desorption energy of the by-product, which includes the surface's relaxation afterwards, with no barrier searched for", "eV": {"r²SCAN+rVV10": 0.8, "HSE06-D3(BJ)": 0.66, "optB88-vdW": 0.82, "rev-vdW-DF2": 0.7, "ωB97M-V": 0.85}, "agreement": "The slab's 5 methods with dispersion agree on the sign, and span 0.19 eV, or 24% of r²SCAN+rVV10's value."}], "notes": ["Where two minima follow each other on the path, the saddle between them wasn't located. They can differ in conformation or in bonding."], "states": [{"state": "the path's start", "is": "a minimum", "energy_eV": -1.19, "lengths_Å": {"H102–O126": 2.82, "Si112–O71": 3.25, "O71–H102": 0.98, "Si112–O126": 1.73}, "bonded_neighbours_Å": {"O71": "H102 0.98, Al88 1.83, Al89 1.86", "H102": "O71 0.98", "Si112": "O126 1.73, C113 1.85, C121 1.86, C117 1.87", "O126": "C125 1.45, Si112 1.73, Al89 1.98"}, "bader_charges_e": {"O71": -1.51, "H102": 0.63, "Si112": 3.02, "O126": -1.45, "sum over the atoms from the gas": 0.0}, "gap_eV": {"r²SCAN+rVV10": 4.63, "HSE06-D3(BJ)": 5.68}, "dipole_e_Å": 0.25, "other_bonds_since_the_reactants": "Al89–O126 formed"}, {"state": "saddle 1", "is": "a saddle", "energy_eV": 0.05, "lengths_Å": {"H102–O126": 2.59, "Si112–O71": 1.85, "O71–H102": 1.02, "Si112–O126": 2.44}, "angles_deg": {"O71–H102–O126": 68, "Si112–O126–H102": 55, "H102–O71–Si112": 104, "O126–Si112–O71": 66}, "imaginary_wavenumber_per_cm": 114, "bonded_neighbours_Å": {"O71": "H102 1.02, Si112 1.85, Al88 1.99, Al89 2.10", "H102": "O71 1.02", "Si112": "O71 1.85, C117 1.86, C113 1.87, C121 1.88", "O126": "C125 1.40, Al89 1.78"}, "bader_charges_e": {"O71": -1.56, "H102": 0.66, "Si112": 2.98, "O126": -1.39}, "gap_eV": {"r²SCAN+rVV10": 4.18, "HSE06-D3(BJ)": 5.2}, "dipole_e_Å": 0.0, "other_bonds_since_the_reactants": "Al89–O126 formed"}, {"state": "intermediate 1", "is": "a minimum", "energy_eV": -0.12, "lengths_Å": {"H102–O126": 3.02, "Si112–O71": 1.78, "O71–H102": 1.03, "Si112–O126": 3.32}, "other_bonds_since_the_reactants": "Al89–O126 formed, and O56–Al89 and O71–Al89 parted"}, {"state": "intermediate 2", "is": "a minimum", "energy_eV": -0.15, "lengths_Å": {"H102–O126": 3.04, "Si112–O71": 1.77, "O71–H102": 1.03, "Si112–O126": 3.3}, "other_bonds_since_the_reactants": "Al89–O126 formed, and O56–Al89 and O71–Al89 parted"}, {"state": "saddle 2", "is": "a saddle", "energy_eV": 0.15, "lengths_Å": {"H102–O126": 1.87, "Si112–O71": 1.75, "O71–H102": 0.99, "Si112–O126": 3.24}, "angles_deg": {"O71–H102–O126": 121, "Si112–O126–H102": 42, "H102–O71–Si112": 105, "O126–Si112–O71": 51}, "imaginary_wavenumber_per_cm": 337, "bonded_neighbours_Å": {"O71": "H102 0.99, Si112 1.75, Al88 1.96", "H102": "O71 0.99", "Si112": "O71 1.75, C113 1.85, C121 1.86, C117 1.86", "O126": "C125 1.40, Al89 1.76"}, "bader_charges_e": {"O71": -1.54, "H102": 0.65, "Si112": 3.02, "O126": -1.38}, "gap_eV": {"r²SCAN+rVV10": 4.18, "HSE06-D3(BJ)": 5.23}, "dipole_e_Å": -0.05, "other_bonds_since_the_reactants": "Al89–O126 formed, and O71–Al89 parted"}, {"state": "the path's end", "is": "a minimum", "energy_eV": -0.66, "lengths_Å": {"H102–O126": 0.97, "Si112–O71": 1.69, "O71–H102": 2.39, "Si112–O126": 3.16}, "bonded_neighbours_Å": {"O71": "Si112 1.69, Al88 1.88, Al89 1.93", "H102": "O126 0.97", "Si112": "O71 1.69, C113 1.87, C117 1.87, C121 1.88", "O126": "H102 0.97, C125 1.44, Al89 2.01"}, "bader_charges_e": {"O71": -1.7, "H102": 0.62, "Si112": 3.04, "O126": -1.23}, "gap_eV": {"r²SCAN+rVV10": 4.64, "HSE06-D3(BJ)": 5.7}, "dipole_e_Å": 0.11, "other_bonds_since_the_reactants": "Al89–O126 formed"}, {"state": "the surface after the step", "is": "a minimum", "lengths_Å": {"Si112–O71": 1.68}, "bonded_neighbours_Å": {"O71": "Si112 1.68, Al89 1.88, Al88 1.88", "Si112": "O71 1.68, C117 1.86, C113 1.87, C121 1.87"}, "bader_charges_e": {"O71": -1.71, "Si112": 3.04}, "gap_eV": {"r²SCAN+rVV10": 4.66, "HSE06-D3(BJ)": 5.72}, "band_edges_from_the_vacuum_eV": {"r²SCAN+rVV10": {"highest_filled": -6.66, "lowest_empty": -2.0}, "HSE06-D3(BJ)": {"highest_filled": -7.5, "lowest_empty": -1.78}}, "dipole_e_Å": -0.16}, {"state": "the leaving gas", "is": "a molecule of CH₄O", "lengths_Å": {"H102–O126": 0.96}, "bonded_neighbours_Å": {"H102": "O126 0.96", "O126": "H102 0.96, C125 1.42"}, "bader_charges_e": {"H102": 0.56, "O126": -1.11}, "homo_lumo_gap_eV": {"r²SCAN+rVV10": 6.43, "HSE06-D3(BJ)": 7.08}}, {"state": "the settled product", "bonded_neighbours_Å": {"O71": "Si112 1.70, Al89 1.89, Al88 1.90", "Si112": "O71 1.70, C113 1.86, C117 1.87, C121 1.87"}, "bader_charges_e": {"O71": -1.72, "Si112": 3.03}, "gap_eV": {"r²SCAN+rVV10": 4.44, "HSE06-D3(BJ)": 5.54}, "dipole_e_Å": -0.29}], "vibrations_at_its_top": {"method": "r²SCAN+rVV10, harmonic, with imaginary wavenumbers written as negative", "moving_atoms": "C4H13O2Si", "zero_point_energy_less_the_reactants_eV": 0.03, "wavenumbers_per_cm": [3319, 3134, 3131, 3106, 3104, 3094, 3082, 3016, 3015, 3011, 3010, 2994, 2932, 1500, 1494, 1484, 1475, 1461, 1453, 1448, 1439, 1431, 1330, 1284, 1273, 1268, 1201, 1184, 1111, 865, 859, 856, 783, 773, 706, 690, 682, 672, 611, 518, 502, 356, 329, 288, 286, 267, 244, 235, 227, 219, 203, 179, 154, 145, 131, 102, 92, 89, 51, -310]}, "positions_Å": {"saddle 2": "O71 9.47 6.88 16.33; Al88 10.02 7.05 14.45; Al89 7.46 5.45 15.35; H102 8.57 7.17 16.63; Si112 10.33 6.46 17.79; C113 11.88 5.50 17.43; H114 12.60 6.05 16.83; H115 11.68 4.54 16.96; H116 12.35 5.31 18.40; C117 10.74 8.07 18.64; H118 9.83 8.55 19.00; H119 11.35 7.84 19.51; H120 11.32 8.78 18.04; C121 9.28 5.46 18.93; H122 9.91 5.13 19.77; H123 8.84 4.59 18.45; H124 8.45 6.04 19.34; C125 6.02 6.36 17.58; O126 7.23 5.92 17.03; H127 5.18 5.71 17.29; H128 5.78 7.38 17.27; H129 6.09 6.34 18.67", "the surface after the step": "O71 8.91 6.66 15.99; Al88 9.94 7.05 14.47; Al89 7.64 5.61 15.08; Si112 9.41 6.29 17.55; C113 11.06 5.40 17.55; H114 11.85 6.10 17.26; H115 11.13 4.55 16.88; H116 11.29 5.07 18.57; C117 9.69 7.76 18.65; H118 8.78 8.32 18.83; H119 10.07 7.38 19.60; H120 10.45 8.45 18.26; C121 8.04 5.28 18.32; H122 8.26 5.07 19.36; H123 7.87 4.32 17.82; H124 7.10 5.85 18.31"}, "notes_on_the_results": {"doubts": ["In saddle 2 the molecule comes within 3.0 Å of its periodic image, so the values are those of a crowded layer."]}}, {"sort": "scission of its Si–OMe bond", "equation": "SiMe₃(OMe) → SiMe₃* + OMe*", "reacting_bonds": {"where_the_path's_search_began": "with the molecule's Si brought to an OH bonded to two Al, and its O to an Al atom bonded to five O, across the bond between those", "bonds_to_form": ["Si112–O71", "O126–Al89"], "bonds_to_break": ["Si112–O126"], "bonds_free_to_break_or_stay": ["O71–Al89"]}, "outcome": "One saddle was found on the path.", "doubts": ["Some of these results are doubtful; see the notes after them."], "values": [{"quantity": "barrier, from the bound molecule to the highest saddle", "eV": {"r²SCAN+rVV10": 1.12, "HSE06-D3(BJ)": 1.12, "optB88-vdW": 1.16, "rev-vdW-DF2": 1.14, "ωB97M-V": 1.17}, "agreement": "The slab's 5 methods with dispersion span 0.05 eV, or 4% of r²SCAN+rVV10's value."}, {"quantity": "energy of the highest saddle, from the reactants apart", "eV": {"r²SCAN+rVV10": -0.06, "HSE06-D3(BJ)": -0.05, "optB88-vdW": -0.11, "rev-vdW-DF2": 0.09, "ωB97M-V": -0.11}, "agreement": "The slab's 5 methods with dispersion disagree on the sign, and span 0.20 eV, about a value near zero."}, {"quantity": "reaction energy with all the products on the surface, from the reactants apart", "eV": {"r²SCAN+rVV10": -0.08, "HSE06-D3(BJ)": -0.07, "optB88-vdW": -0.14, "rev-vdW-DF2": 0.07, "ωB97M-V": -0.13}, "agreement": "The slab's 5 methods with dispersion disagree on the sign, and span 0.21 eV, about a value near zero."}], "states": [{"state": "the saddle", "is": "a saddle", "energy_eV": -0.06, "lengths_Å": {"Si112–O71": 1.81, "O126–Al89": 1.78, "Si112–O126": 2.33, "O71–Al89": 2.17}, "angles_deg": {"O126–Si112–O71": 72, "Al89–O71–Si112": 106, "Si112–O126–Al89": 101, "O71–Al89–O126": 76}, "imaginary_wavenumber_per_cm": 61, "bonded_neighbours_Å": {"O71": "H102 1.04, Si112 1.81, Al88 2.00, Al89 2.17", "Al89": "O126 1.78, O90 1.83, O81 1.85, O78 1.95, O71 2.17, O56 2.21", "Si112": "O71 1.81, C121 1.85, C117 1.87, C113 1.89", "O126": "C125 1.40, Al89 1.78"}, "bader_charges_e": {"O71": -1.57, "Al89": 2.6, "Si112": 3.01, "O126": -1.39, "sum over the atoms from the gas": 0.01}, "gap_eV": {"r²SCAN+rVV10": 4.37, "HSE06-D3(BJ)": 5.37}, "dipole_e_Å": -0.06}, {"state": "the path's end", "is": "a minimum", "energy_eV": -0.08, "lengths_Å": {"Si112–O71": 1.78, "O126–Al89": 1.75, "Si112–O126": 2.72, "O71–Al89": 2.28}, "bonded_neighbours_Å": {"O71": "H102 1.03, Si112 1.78, Al88 2.03, Al89 2.28", "Al89": "O126 1.75, O90 1.82, O81 1.84, O78 1.95, O71 2.28, O56 2.34", "Si112": "O71 1.78, C121 1.84, C117 1.86, C113 1.87", "O126": "C125 1.39, Al89 1.75"}, "bader_charges_e": {"O71": -1.57, "Al89": 2.6, "Si112": 3.01, "O126": -1.39, "sum over the atoms from the gas": 0.01}, "gap_eV": {"r²SCAN+rVV10": 4.15, "HSE06-D3(BJ)": 5.21}, "dipole_e_Å": -0.03, "other_bonds_since_the_reactants": "O56–Al89 parted"}], "notes_on_the_results": {"doubts": ["Its product is only a shoulder just past the saddle, and no settled form of it was found."]}}], "rates": {"about": "Rates are by transition-state theory, from each named method's energies on r²SCAN+rVV10's structures, with a value for each temperature. The spread is the range of the methods' logarithms. rev-vdW-DF2 and optB88-vdW are close kin, so their agreement shows little. Gases are ideal, with their translation, rigid rotation, symmetry number and spin. Calculated vibrations are r²SCAN+rVV10's harmonic ones, of the whole molecule and of the surface's light atoms that it engages. A small imaginary one counts as real, and any under 50 cm⁻¹ is raised to that. Estimated vibrations come from a rule of ours, which turns a gas's rigid motions into soft vibrations and is fitted to calculated ones, so their prefactors are only typical ones. On 919 calculated states, most of them outside that fit, it misses the free energy's thermal part by 12% on average (about 13-fold in a rate at 280 °C), and by far more with bulky ligands, so it's shifted to match a like calculated state where there is one. Every site is taken to cover 0.2 nm², to match the calculated one, to ignore its neighbours and to trap each molecule that strikes it while it's empty. Desorption follows from that by detailed balance. “At once” marks a constant over kT/h, about 10¹³ s⁻¹, where this theory fails and no spread is given. A reaction's rate is how fast an unreacted site is converted for good, if that were its only reaction. A product can fall back until its by-product leaves, or until a further step uses it up, which is assumed to take a second. Only the time that a site spends unreacted is counted, so a rate can exceed that step's. The rate includes the wait for a molecule, so it can't exceed the collisions, and methods that all reach that limit may still differ on the barrier. Tunnelling, other conformers and a weakly bound molecule's free gliding are left out, so the spread isn't the whole error. These are single steps on an ideal face, and not rates of growth.", "celsius": [150, 250, 350, 450], "gas_pressure_Pa": 10, "log10_collisions_with_a_site_per_second": [4.4, 4.4, 4.3, 4.3], "the_whole_molecule": {"vibrations": "calculated", "entropy_of_adsorption_J_per_mol_K_at_250_C_and_1_bar": -208, "desorption": {"log10_prefactor_per_second_at_250_C": 19.0, "arrhenius_activation_energy_eV_at_250_C": {"r²SCAN+rVV10": 1.06, "rev-vdW-DF2": 0.91, "optB88-vdW": 1.13, "HSE06-D3(BJ)": 1.04, "ωB97M-V": 1.15}, "log10_rate_constant_per_second": {"r²SCAN+rVV10": [6.4, 8.8, 10.4, 11.6], "rev-vdW-DF2": [8.1, 10.2, 11.6, 12.6], "optB88-vdW": [5.4, 8.0, 9.8, 11.0], "HSE06-D3(BJ)": [6.6, 8.9, 10.5, 11.7], "ωB97M-V": [5.3, 7.9, 9.7, 10.9], "spread": [2.8, 2.3, 1.9, 1.7]}}, "log10_share_of_sites_taken_if_it_did_not_react": {"r²SCAN+rVV10": [-2.0, -4.5, -6.1, -7.3], "rev-vdW-DF2": [-3.7, -5.8, -7.3, -8.3], "optB88-vdW": [-1.1, -3.7, -5.5, -6.7], "HSE06-D3(BJ)": [-2.2, -4.6, -6.2, -7.4], "ωB97M-V": [-0.9, -3.6, -5.4, -6.6], "spread": [2.8, 2.2, 1.9, 1.7]}}, "reactions": [{"equation": "O–H* + SiMe₃(OMe) → O–SiMe₃* + MeOH", "vibrations": "calculated", "over_its_transition_state_from_the_bound_molecule": {"log10_prefactor_per_second_at_250_C": 12.7, "arrhenius_activation_energy_eV_at_250_C": {"r²SCAN+rVV10": 1.31, "rev-vdW-DF2": 1.34, "optB88-vdW": 1.31, "HSE06-D3(BJ)": 1.27, "ωB97M-V": 1.34}, "log10_rate_constant_per_second": {"r²SCAN+rVV10": [-2.9, 0.0, 2.1, 3.5], "rev-vdW-DF2": [-3.3, -0.2, 1.8, 3.3], "optB88-vdW": [-2.9, 0.0, 2.1, 3.5], "HSE06-D3(BJ)": [-2.4, 0.5, 2.4, 3.8], "ωB97M-V": [-3.2, -0.2, 1.9, 3.4], "spread": [0.9, 0.7, 0.6, 0.5]}}, "log10_reverse_rate_constant_per_second": {"r²SCAN+rVV10": [4.3, 6.1, 7.3, 8.1], "rev-vdW-DF2": [5.0, 6.6, 7.7, 8.5], "optB88-vdW": [4.8, 6.5, 7.6, 8.4], "HSE06-D3(BJ)": [4.8, 6.5, 7.6, 8.4], "ωB97M-V": [3.6, 5.5, 6.7, 7.7], "spread": [1.4, 1.1, 1.0, 0.8]}, "desorption_of_its_by_product": {"log10_prefactor_per_second_at_250_C": 18.0, "arrhenius_activation_energy_eV_at_250_C": {"r²SCAN+rVV10": 0.66, "rev-vdW-DF2": 0.57, "optB88-vdW": 0.68, "HSE06-D3(BJ)": 0.52, "ωB97M-V": 0.71}, "log10_rate_constant_per_second": {"r²SCAN+rVV10": [10.1, 11.6, 12.6, "at once"], "rev-vdW-DF2": [11.2, 12.5, "at once", "at once"], "optB88-vdW": [9.9, 11.5, 12.5, "at once"], "HSE06-D3(BJ)": [11.8, 13.0, "at once", "at once"], "ωB97M-V": [9.5, 11.1, 12.2, 13.0], "spread": [2.3, 1.9, null, null]}}, "log10_chance_that_a_colliding_molecule_reacts_before_it_leaves": {"r²SCAN+rVV10": [-9.3, -8.8, -8.4, -8.0], "rev-vdW-DF2": [-11.4, -10.4, -9.7, -9.2], "optB88-vdW": [-8.4, -8.0, -7.7, -7.5], "HSE06-D3(BJ)": [-9.0, -8.5, -8.1, -7.8], "ωB97M-V": [-8.5, -8.1, -7.8, -7.6], "spread": [3.0, 2.4, 2.0, 1.7]}, "log10_rate_per_site_per_second_if_it_were_the_only_reaction": {"r²SCAN+rVV10": [-4.9, -4.4, -4.0, -3.7], "rev-vdW-DF2": [-7.0, -6.1, -5.4, -4.9], "optB88-vdW": [-4.0, -3.7, -3.4, -3.2], "HSE06-D3(BJ)": [-4.6, -4.1, -3.8, -3.5], "ωB97M-V": [-4.2, -3.8, -3.5, -3.3], "spread": [3.0, 2.4, 2.0, 1.7]}}, {"equation": "SiMe₃(OMe) → SiMe₃* + OMe*", "note": "By r²SCAN+rVV10 at 150 °C its product mostly falls back, so its rate rests on the assumed further step, and would be higher if that is quicker.", "vibrations": "calculated and estimated", "over_its_transition_state_from_the_bound_molecule": {"log10_prefactor_per_second_at_250_C": 12.7, "log10_rate_constant_per_second": {"r²SCAN+rVV10": [-0.3, 2.2, 3.8, 5.1], "rev-vdW-DF2": [-0.5, 2.0, 3.7, 5.0], "optB88-vdW": [-0.7, 1.8, 3.6, 4.8], "HSE06-D3(BJ)": [-0.3, 2.2, 3.8, 5.1], "ωB97M-V": [-0.8, 1.7, 3.5, 4.8], "spread": [0.5, 0.5, 0.3, 0.3]}}, "log10_rate_per_site_per_second_if_it_were_the_only_reaction": {"r²SCAN+rVV10": [-14.7, -14.8, -14.9, -14.9], "rev-vdW-DF2": [-16.4, -16.2, -16.1, -15.9], "optB88-vdW": [-13.9, -14.2, -14.3, -14.4], "HSE06-D3(BJ)": [-14.8, -14.9, -15.0, -15.0], "ωB97M-V": [-14.1, -14.3, -14.4, -14.5], "spread": [2.5, 2.0, 1.8, 1.5]}}]}, "run_times": ["placing of the adsorbate's starts, by geometry alone: 4 s on 4 vCPUs (Intel Xeon).", "relaxations with a learned potential, and not DFT, 2 runs (129 atoms): 4 to 60 s each on one shared H100.", "anneals by molecular dynamics, and relaxations with a learned potential, and not DFT, 3 runs (123 to 129 atoms): 33 to 56 s each on one shared H100.", "search for poses with the learned potential PET-MAD-S 1.6.0 and D3 (129 atoms): 1,501 s on 16 vCPUs (Intel Xeon).", "r²SCAN+rVV10 relaxation, with the learned potential PET-MAD choosing the steps, 13 runs (111 to 129 atoms): 35 to 117 s each on 16 vCPUs (AMD EPYC).", "r²SCAN+rVV10 single point, with a search for lower electronic states, 17 runs (111 to 129 atoms): 40 to 84 s each on 16 vCPUs (AMD EPYC, Intel Xeon).", "r²SCAN+rVV10 relaxation of a molecule in the DFT code, with the learned potential PET-MAD choosing the steps, 2 runs (6 to 18 atoms): 22 to 35 s each on 8 vCPUs (AMD EPYC, Intel Xeon).", "r²SCAN+rVV10 single point of a molecule in the DFT code, with a search for lower electronic states, 2 runs (6 to 18 atoms): 29 to 33 s each on 8 vCPUs (AMD EPYC, Intel Xeon).", "search for the step's paths with the learned potential PET-MAD and D3(BJ), 2 runs (129 atoms): 5,628 to 11,279 s each on 16 vCPUs (AMD EPYC, Intel Xeon).", "first guesses at the step's saddles with the learned potential PET-MAD and D3(BJ), 2 runs (129 atoms): 410 to 562 s each on 16 vCPUs (AMD EPYC, Intel Xeon).", "searches for saddles and their ends with a learned potential, and not DFT, 6 runs (129 atoms): 17 to 199 s each on one shared H100.", "turning groups about their bonds, with no energies, 2 runs: 3 to 4 s each on 4 vCPUs (AMD EPYC).", "checks of the proposed structures with the learned potential PET-MAD and D3(BJ), 2 runs (129 atoms): 832 to 3,381 s each on 8 vCPUs (AMD EPYC).", "r²SCAN+rVV10 search for saddles and their ends in the DFT code, with the learned potential PET-MAD choosing the steps, 2 runs (129 atoms): 940 to 1,858 s each on 16 vCPUs (AMD EPYC, Intel Xeon).", "rev-vdW-DF2 single point of a molecule in the DFT code, with a search for lower electronic states, 2 runs (6 to 18 atoms): 29 to 45 s each on 8 vCPUs (AMD EPYC, Intel Xeon).", "optB88-vdW single point of a molecule in the DFT code, with a search for lower electronic states, 2 runs (6 to 18 atoms): 34 to 37 s each on 8 vCPUs (AMD EPYC, Intel Xeon).", "HSE06-D3(BJ) single point of a molecule in the DFT code, with a search for lower electronic states, 2 runs (6 to 18 atoms): 41 to 57 s each on 8 vCPUs (AMD EPYC, Intel Xeon).", "ωB97M-V single point of a molecule in the DFT code, with a search for lower electronic states, 2 runs (6 to 18 atoms): 98 to 169 s each on 8 vCPUs (Intel Xeon).", "rev-vdW-DF2 single point, with a search for lower electronic states, 3 runs (111 to 129 atoms): 29 to 72 s each on 16 vCPUs (AMD EPYC, Intel Xeon).", "optB88-vdW single point, with a search for lower electronic states, 3 runs (111 to 129 atoms): 46 to 101 s each on 16 vCPUs (AMD EPYC, Intel Xeon).", "HSE06-D3(BJ) single point, with a search for lower electronic states, 3 runs (111 to 129 atoms): 13 to 15 s each on one H200.", "ωB97M-V single point, with a search for lower electronic states, 3 runs (111 to 129 atoms): 23 to 29 s each on one H200.", "rev-vdW-DF2 single points on 3 structures in the DFT code, with a search for lower electronic states (129 atoms): 163 s on 16 vCPUs (AMD EPYC).", "optB88-vdW single points on 3 structures in the DFT code, with a search for lower electronic states (129 atoms): 167 s on 16 vCPUs (AMD EPYC).", "HSE06-D3(BJ) single points on 3 structures in the DFT code, with a search for lower electronic states (129 atoms): 46 s on one H200.", "ωB97M-V single points on 3 structures in the DFT code, with a search for lower electronic states (129 atoms): 90 s on one H200.", "rev-vdW-DF2 single points on 5 structures in the DFT code, with a search for lower electronic states (129 atoms): 253 s on 16 vCPUs (AMD EPYC).", "optB88-vdW single points on 5 structures in the DFT code, with a search for lower electronic states (129 atoms): 268 s on 16 vCPUs (AMD EPYC).", "HSE06-D3(BJ) single points on 5 structures in the DFT code, with a search for lower electronic states (129 atoms): 67 s on one H200.", "ωB97M-V single points on 5 structures in the DFT code, with a search for lower electronic states (129 atoms): 120 s on one H200.", "r²SCAN+rVV10 force constants by finite differences in the DFT code, 8 runs (111 to 129 atoms): 113 to 1,849 s each on 16 vCPUs (AMD EPYC, Intel Xeon).", "r²SCAN+rVV10 force constants by finite differences in the DFT code, 2 runs (6 to 18 atoms): 104 to 855 s each on 8 vCPUs (AMD EPYC)."]}